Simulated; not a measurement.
{"formula": "AgMgCl4", "space_group": "P2_1/c", "property": "Bader charges", "method": {"name": "r²SCAN+rVV10, with Bader's analysis of the density", "program": "our DFT code", "known_error": "In our tests on over 100 crystals, our DFT code's and VASP's mean charges of an element differed by 0.01 e in the median, and by about 0.3 e at most, in perchlorates, where our DFT code's match a calculation with all the electrons."}, "notes": ["Sites are numbered by element in the order of the structure's list, and are given only where an element's atoms differ by 0.05 e or more.", "A Bader charge is not an oxidation state: in a salt it's usually smaller, and in an alloy it also counts how the atoms share the space.", "Our own script averages the atoms' charges, and gives any maximum of the density on a bond between two like atoms of a non-metal or metalloid to those atoms.", "The remaining notes are on the crystal's structure and ground state.", "Without a U, the gap in r²SCAN+rVV10 of a compound with moments on an open d shell can be several times too narrow.", "r²SCAN+rVV10 can choose the wrong magnetic order, or give one to a crystal that really has none."], "structure": {"cell": {"a": 6.329, "b": 3.728, "c": 13.366, "beta": 119.97}, "sites": [["Ag", "2a", 0, 0, 0], ["Mg", "2d", 0.5, 0, 0.5], ["Cl", "4e", 0.0546, 0.0674, 0.3741], ["Cl", "4e", 0.4569, 0.501, 0.6179]], "relaxed_in": "r²SCAN+rVV10", "starting_structure": "a calculated one from the Alexandria database"}, "values": {"mean_charges_e": {"Ag": 0.83, "Mg": 1.74, "Cl": -0.64}, "charges_of_unlike_sites_e": {"Cl1": -0.6, "Cl2": -0.69}, "mean_basin_volumes_Å3": {"Ag": 16.3, "Mg": 5.5, "Cl": 28.7}}, "ground_state": {"method": "r²SCAN+rVV10", "program": "our DFT code", "energy_above_hull_meV_per_atom": 27, "magnetic_order": "antiferromagnetic"}, "run_times": {"this_property": ["Our DFT code, r²SCAN+rVV10 single point with Bader charges (24 atoms, 84 k-points, spin-polarised): 53 s on 16 vCPUs (Intel Xeon)."]}}